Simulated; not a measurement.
{"formula": "CsRbAgSb", "space_group": "Ama2", "property": "Bader charges", "method": {"name": "r²SCAN+rVV10, with Bader's analysis of the density", "program": "our DFT code", "known_error": "In our tests on over 100 crystals, our DFT code's and VASP's mean charges of an element differed by 0.01 e in the median, and by about 0.3 e at most, in perchlorates, where our DFT code's match a calculation with all the electrons."}, "notes": ["A Bader charge is not an oxidation state: in a salt it's usually smaller, and in an alloy it also counts how the atoms share the space.", "Our own script averages the atoms' charges, and gives any maximum of the density on a bond between two like atoms of a non-metal or metalloid to those atoms.", "The values leave out spin–orbit coupling.", "The remaining notes are on the crystal's structure and ground state.", "The gap in r²SCAN+rVV10 is typically 20 to 30% too narrow, by our tests."], "caution": "The crystal's structure or ground state is in some doubt; see the notes after the results.", "structure": {"cell": {"a": 6.602, "b": 8.428, "c": 11.22}, "sites": [["Cs", "4b", 0.25, 0.1516, 0], ["Rb", "4b", 0.25, 0.1535, 0.3378], ["Ag", "4a", 0, 0, 0.6749], ["Sb", "4b", 0.25, 0.2517, 0.6676]], "relaxed_in": "r²SCAN+rVV10", "starting_structure": "a calculated one from the Open Quantum Materials Database"}, "values": {"mean_charges_e": {"Cs": 0.68, "Rb": 0.74, "Ag": -0.34, "Sb": -1.07}, "mean_basin_volumes_Å3": {"Cs": 40.3, "Rb": 32.1, "Ag": 34.1, "Sb": 49.6}}, "ground_state": {"method": "r²SCAN+rVV10", "program": "our DFT code", "energy_above_hull_meV_per_atom": 10, "magnetic_order": "none"}, "notes_on_the_results": {"notes": ["The remaining notes are on the crystal's structure and ground state.", "The crystal lies 10 meV per atom above another structure of this formula, one from OQMD in space group P2_1/m."]}, "run_times": {"this_property": ["Our DFT code, r²SCAN+rVV10 single point with Bader charges (8 atoms, 144 k-points): 47 s on 4 vCPUs (Intel Xeon)."]}}